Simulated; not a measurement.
{"film": "amorphous In–Zn oxide (In:Zn = 5:1)", "defect": "none", "method": "Plane-wave PAW DFT in VASP 6.6.1, with the potentials In_d, Ga_d_GW, Zn, O and H, at 450 eV, in a periodic amorphous cell of about 72 metal atoms, made self-consistent at the one k-point (¼, ¼, ¼). Each run begins with a rough one in PBEsol, which in a charged cell gives a BRMIX warning, as it starts from neutral atoms. Every run is a single point at a structure that r²SCAN relaxed in our DFT code, in a cell that a learned potential had quenched. The O K edge is the absorption of X-rays by one O's 1s electron, in the dipole approximation, as the mean of three polarisations. The cell is made self-consistent, without spin, with a whole 1s electron or half of one taken from that O and from the cell, in the meta-GGA r²SCAN or LAK. With that density held, the empty levels are found at four special k-points. A line's energy is its level, plus the cost in total energy of the whole hole in the same functional, plus one constant for each method, which puts crystalline ZnO's highest peak at 537.6 eV, the median of seven published spectra, which span 1.1 eV. Lines are Gaussians, 1 eV wide at half height, and there are no vibrations or excitations of a second electron. Everything is for 528 to 548 eV. The edge is where the cross-section first reaches 0.25 Mb, the mean energy is weighted by it, and a peak is a maximum that stands out by 3% of the highest. An initial-state shift is the depth of r²SCAN's 1s level with no hole, less the mean in the perfect cell. The O were drawn at random. In, Ga and Zn count as bonded to O within 2.65, 2.35 and 2.5 Å, and to H within 2.45, 2.2 and 2.25, and H to O within 1.3.", "film's_making": "The film is modelled by 7 cubic, periodic and stoichiometric cells of 174 atoms, with no surface and no hydrogen of their own. A learned potential cooled each from a melt, at 30 K/ps from 1,900 to 700 K, at no pressure. Most compositions were cooled more slowly, but those like this one then tend to crystallise. 1 more of this film's cells was dropped for beginning to crystallise. r²SCAN relaxed the cells to zero pressure, though a cube keeps a shear stress of about 1 GPa, and aged them: it put a vacancy (neutral, and +2) or a proton at each O, or a hydride beside each metal atom, relaxed, undid that and relaxed again, and kept any form that was over 0.04 eV lower with no O–O or metal–metal bond. A wider search can still find lower ones. A sputtered or ALD film isn't made so, and its structure may differ.", "known_errors": "At three sites in r²SCAN with a whole hole, a 3×3×3 mesh in place of the four k-points changed the cross-section by 1% on average, and moved the edge and peaks by at most 0.1 eV, though a faint peak can come or go. No larger cell was tried, and no second code has repeated a spectrum.", "lab_check": "Six measured peaks of crystalline β-Ga₂O₃, In₂O₃ and Mg(OH)₂ were compared with our nearest ones. On the scale that we had fixed beforehand, from the highest peaks of ZnO and MgO, r²SCAN's with a whole hole were 1.0 eV off on average, or 30% of the peaks' spacing, which misses our bar of 15%. That matched different peaks of MgO, so after seeing the spectra we set the scale here on ZnO alone. On it the miss is 0.5 eV (15%) with a whole hole in either functional, which is no fresh test. Half a hole does as well on the oxides, but gives no separate first peak in the hydroxide. The heights weren't checked, and we found no measured spectrum of a film like these or of a defect.", "series": "O K edges: perfect cells of amorphous In–Zn oxide (In:Zn = 5:1)", "cell": {"name": "cell 1", "atoms": "In60 Zn12 O102", "side_Å": 13.3, "film's_density_g/cm³": 6.63}, "atoms": [{"O": "atom 143", "neighbours_(and_how_many_O_each_metal_has)": "In at 2.12 Å (6 O), In at 2.15 Å (5 O), In at 2.16 Å (6 O), In at 2.22 Å (6 O)", "initial-state_shift_in_r²SCAN_eV": 0.21, "cross-section_in_Mb_at_every_0.5_eV_from_528_eV": {"r²SCAN, whole hole": "0.00 0.00 0.00 0.00 0.01 0.03 0.07 0.19 0.41 0.74 1.01 1.02 0.78 0.54 0.48 0.50 0.54 0.58 0.67 0.81 0.93 0.96 0.89 0.77 0.66 0.55 0.49 0.47 0.43 0.37 0.32 0.31 0.30 0.29 0.29 0.30 0.29 0.26 0.26 0.31 0.33"}, "peaks_in_eV_(and_Mb)": {"r²SCAN, whole hole": "533.2 (1.05), 538.4 (0.96)", "r²SCAN, half a hole": "533.2 (1.13), 538.4 (1.15)", "LAK, whole hole": "533.3 (1.01), 538.4 (0.92)"}, "edge_eV": {"r²SCAN, whole hole": 531.67, "r²SCAN, half a hole": 531.48, "LAK, whole hole": 531.65}, "mean_energy_eV": {"r²SCAN, whole hole": 538.32, "r²SCAN, half a hole": 538.48, "LAK, whole hole": 538.31}}, {"O": "atom 125", "neighbours_(and_how_many_O_each_metal_has)": "In at 2.14 Å (6 O), In at 2.16 Å (5 O), In at 2.16 Å (6 O), In at 2.32 Å (6 O)", "initial-state_shift_in_r²SCAN_eV": 0.33, "cross-section_in_Mb_at_every_0.5_eV_from_528_eV": {"r²SCAN, whole hole": "0.00 0.00 0.00 0.00 0.00 0.03 0.09 0.24 0.55 0.88 1.03 1.02 0.83 0.58 0.44 0.49 0.60 0.66 0.69 0.66 0.66 0.72 0.76 0.74 0.71 0.70 0.60 0.46 0.37 0.33 0.32 0.34 0.36 0.36 0.33 0.30 0.27 0.27 0.30 0.31 0.31"}, "peaks_in_eV_(and_Mb)": {"r²SCAN, whole hole": "533.2 (1.05), 537.0 (0.69), 539.0 (0.76), 544.2 (0.36)", "r²SCAN, half a hole": "533.3 (1.13), 536.6 (0.78), 540.2 (0.95)", "LAK, whole hole": "533.3 (0.97), 536.9 (0.66), 539.0 (0.71), 544.1 (0.37)"}, "edge_eV": {"r²SCAN, whole hole": 531.52, "r²SCAN, half a hole": 531.32, "LAK, whole hole": 531.43}, "mean_energy_eV": {"r²SCAN, whole hole": 538.26, "r²SCAN, half a hole": 538.39, "LAK, whole hole": 538.25}}, {"O": "atom 107", "neighbours_(and_how_many_O_each_metal_has)": "In at 2.05 Å (5 O), In at 2.11 Å (6 O), In at 2.12 Å (6 O)", "initial-state_shift_in_r²SCAN_eV": -0.15, "cross-section_in_Mb_at_every_0.5_eV_from_528_eV": {"r²SCAN, whole hole": "0.00 0.00 0.00 0.01 0.03 0.08 0.17 0.31 0.49 0.70 0.81 0.82 0.81 0.72 0.61 0.60 0.69 0.78 0.77 0.78 0.79 0.80 0.76 0.65 0.55 0.48 0.39 0.33 0.29 0.24 0.21 0.21 0.22 0.25 0.28 0.28 0.29 0.34 0.42 0.47 0.45"}, "peaks_in_eV_(and_Mb)": {"r²SCAN, whole hole": "533.2 (0.82), 538.5 (0.80)", "r²SCAN, half a hole": "533.9 (0.88), 538.6 (1.04)", "LAK, whole hole": "533.9 (0.81), 538.4 (0.77)"}, "edge_eV": {"r²SCAN, whole hole": 531.31, "r²SCAN, half a hole": 531.3, "LAK, whole hole": 531.31}, "mean_energy_eV": {"r²SCAN, whole hole": 538.16, "r²SCAN, half a hole": 538.28, "LAK, whole hole": 538.16}}, {"O": "atom 75", "neighbours_(and_how_many_O_each_metal_has)": "Zn at 2.08 Å (4 O), In at 2.09 Å (5 O), In at 2.17 Å (5 O), In at 2.37 Å (6 O)", "initial-state_shift_in_r²SCAN_eV": 0.59, "cross-section_in_Mb_at_every_0.5_eV_from_528_eV": {"r²SCAN, whole hole": "0.00 0.00 0.00 0.00 0.01 0.06 0.14 0.24 0.46 0.83 1.17 1.16 0.85 0.70 0.65 0.56 0.56 0.61 0.79 0.86 0.73 0.62 0.57 0.58 0.55 0.50 0.46 0.39 0.32 0.28 0.26 0.28 0.32 0.33 0.32 0.35 0.36 0.33 0.31 0.31 0.31"}, "peaks_in_eV_(and_Mb)": {"r²SCAN, whole hole": "533.2 (1.22), 537.4 (0.87), 545.8 (0.36)", "r²SCAN, half a hole": "533.2 (1.21), 537.1 (1.03), 539.2 (0.82), 545.4 (0.42)", "LAK, whole hole": "533.1 (1.21), 537.3 (0.83), 545.8 (0.36)"}, "edge_eV": {"r²SCAN, whole hole": 531.52, "r²SCAN, half a hole": 531.27, "LAK, whole hole": 531.5}, "mean_energy_eV": {"r²SCAN, whole hole": 538.02, "r²SCAN, half a hole": 538.11, "LAK, whole hole": 537.98}}, {"O": "atom 90", "neighbours_(and_how_many_O_each_metal_has)": "Zn at 2.01 Å (4 O), In at 2.09 Å (6 O), In at 2.13 Å (6 O), In at 2.35 Å (6 O)", "initial-state_shift_in_r²SCAN_eV": 0.09, "cross-section_in_Mb_at_every_0.5_eV_from_528_eV": {"r²SCAN, whole hole": "0.00 0.00 0.00 0.00 0.01 0.02 0.06 0.14 0.28 0.55 0.89 0.99 0.89 0.81 0.84 0.78 0.68 0.67 0.71 0.78 0.87 0.88 0.78 0.67 0.61 0.54 0.47 0.37 0.30 0.27 0.26 0.26 0.24 0.22 0.23 0.25 0.24 0.27 0.33 0.36 0.34"}, "peaks_in_eV_(and_Mb)": {"r²SCAN, whole hole": "533.4 (0.99), 538.3 (0.90)", "r²SCAN, half a hole": "533.6 (1.01), 538.2 (1.10)", "LAK, whole hole": "533.4 (0.96), 538.3 (0.86)"}, "edge_eV": {"r²SCAN, whole hole": 531.91, "r²SCAN, half a hole": 531.81, "LAK, whole hole": 531.88}, "mean_energy_eV": {"r²SCAN, whole hole": 538.11, "r²SCAN, half a hole": 538.27, "LAK, whole hole": 538.08}}, {"O": "atom 165", "neighbours_(and_how_many_O_each_metal_has)": "In at 2.07 Å (6 O), In at 2.07 Å (5 O), In at 2.11 Å (6 O)", "initial-state_shift_in_r²SCAN_eV": -0.37, "cross-section_in_Mb_at_every_0.5_eV_from_528_eV": {"r²SCAN, whole hole": "0.00 0.00 0.00 0.01 0.03 0.10 0.24 0.52 0.86 1.12 1.06 0.77 0.54 0.44 0.37 0.34 0.39 0.48 0.55 0.59 0.63 0.66 0.63 0.58 0.53 0.46 0.43 0.45 0.46 0.49 0.50 0.45 0.40 0.36 0.39 0.41 0.39 0.38 0.41 0.44 0.45"}, "peaks_in_eV_(and_Mb)": {"r²SCAN, whole hole": "532.6 (1.14), 538.5 (0.66), 542.8 (0.51)", "r²SCAN, half a hole": "532.8 (1.18), 538.7 (0.74), 542.5 (0.59), 547.5 (0.51)", "LAK, whole hole": "532.5 (1.11), 538.5 (0.63), 542.8 (0.49)"}, "edge_eV": {"r²SCAN, whole hole": 531.01, "r²SCAN, half a hole": 530.88, "LAK, whole hole": 530.94}, "mean_energy_eV": {"r²SCAN, whole hole": 538.5, "r²SCAN, half a hole": 538.54, "LAK, whole hole": 538.48}}, {"O": "atom 164", "neighbours_(and_how_many_O_each_metal_has)": "In at 2.01 Å (5 O), In at 2.08 Å (5 O), In at 2.09 Å (6 O)", "initial-state_shift_in_r²SCAN_eV": 0.16, "cross-section_in_Mb_at_every_0.5_eV_from_528_eV": {"r²SCAN, whole hole": "0.00 0.00 0.00 0.00 0.01 0.03 0.10 0.26 0.50 0.79 1.06 1.03 0.89 0.71 0.57 0.55 0.61 0.77 0.86 0.72 0.55 0.49 0.44 0.37 0.33 0.33 0.36 0.40 0.44 0.44 0.46 0.47 0.40 0.34 0.34 0.37 0.37 0.35 0.34 0.35 0.35"}, "peaks_in_eV_(and_Mb)": {"r²SCAN, whole hole": "533.2 (1.08), 536.9 (0.86), 543.3 (0.47), 545.8 (0.38)", "r²SCAN, half a hole": "533.8 (1.14), 536.7 (1.05), 543.0 (0.55)", "LAK, whole hole": "533.1 (1.05), 536.8 (0.84), 543.3 (0.46)"}, "edge_eV": {"r²SCAN, whole hole": 531.47, "r²SCAN, half a hole": 531.47, "LAK, whole hole": 531.42}, "mean_energy_eV": {"r²SCAN, whole hole": 538.3, "r²SCAN, half a hole": 538.41, "LAK, whole hole": 538.23}}, {"O": "atom 108", "neighbours_(and_how_many_O_each_metal_has)": "In at 2.17 Å (5 O), In at 2.19 Å (6 O), In at 2.26 Å (5 O), In at 2.28 Å (5 O)", "initial-state_shift_in_r²SCAN_eV": 0.43, "cross-section_in_Mb_at_every_0.5_eV_from_528_eV": {"r²SCAN, whole hole": "0.00 0.00 0.00 0.00 0.00 0.02 0.11 0.35 0.77 1.11 1.15 0.96 0.70 0.54 0.48 0.48 0.50 0.57 0.65 0.62 0.60 0.65 0.73 0.75 0.75 0.65 0.52 0.41 0.33 0.31 0.34 0.36 0.34 0.32 0.32 0.32 0.30 0.31 0.34 0.36 0.34"}, "peaks_in_eV_(and_Mb)": {"r²SCAN, whole hole": "532.8 (1.16), 537.0 (0.65), 539.7 (0.76), 543.5 (0.36)", "r²SCAN, half a hole": "533.0 (1.24), 536.7 (0.72), 539.7 (0.99)", "LAK, whole hole": "532.7 (1.11), 537.1 (0.62), 539.8 (0.72), 543.4 (0.35)"}, "edge_eV": {"r²SCAN, whole hole": 531.34, "r²SCAN, half a hole": 531.15, "LAK, whole hole": 531.26}, "mean_energy_eV": {"r²SCAN, whole hole": 538.15, "r²SCAN, half a hole": 538.22, "LAK, whole hole": 538.14}}], "mean_spectrum_of_those_atoms": {"cross-section_in_Mb_at_every_0.5_eV_from_528_eV": {"r²SCAN, whole hole": "0.00 0.00 0.00 0.00 0.01 0.04 0.12 0.28 0.54 0.84 1.02 0.97 0.79 0.63 0.55 0.54 0.57 0.64 0.71 0.73 0.72 0.72 0.70 0.64 0.59 0.53 0.46 0.41 0.37 0.34 0.34 0.33 0.32 0.31 0.31 0.32 0.32 0.32 0.34 0.36 0.36", "r²SCAN, half a hole": "0.00 0.00 0.00 0.01 0.03 0.08 0.17 0.32 0.55 0.83 1.04 1.05 0.91 0.75 0.64 0.62 0.67 0.77 0.82 0.83 0.86 0.89 0.86 0.82 0.77 0.70 0.60 0.52 0.46 0.43 0.42 0.40 0.38 0.37 0.37 0.36 0.35 0.36 0.39 0.39 0.39", "LAK, whole hole": "0.00 0.00 0.00 0.00 0.01 0.05 0.14 0.30 0.56 0.84 0.98 0.92 0.76 0.63 0.55 0.53 0.57 0.63 0.69 0.69 0.69 0.69 0.66 0.61 0.56 0.50 0.45 0.40 0.36 0.34 0.33 0.33 0.32 0.30 0.31 0.32 0.31 0.31 0.34 0.36 0.35"}, "peaks_in_eV_(and_Mb)": {"r²SCAN, whole hole": "533.1 (1.03), 537.3 (0.73)", "r²SCAN, half a hole": "533.2 (1.07), 538.5 (0.89)", "LAK, whole hole": "533.1 (0.99), 537.2 (0.70)"}, "edge_eV": {"r²SCAN, whole hole": 531.42, "r²SCAN, half a hole": 531.29, "LAK, whole hole": 531.37}, "mean_energy_eV": {"r²SCAN, whole hole": 538.23, "r²SCAN, half a hole": 538.34, "LAK, whole hole": 538.21}}, "run_times": ["r²SCAN ground state, with core levels and field gradients, in VASP (174 atoms): 740 s on 16 vCPUs (AMD EPYC).", "r²SCAN single point with a core hole, and its absorption at that density, in VASP, 8 runs (174 atoms): 1,318 to 2,730 s each on 16 vCPUs (AMD EPYC, Intel Xeon).", "r²SCAN single point with half a core hole, and its absorption at that density, in VASP, 8 runs (174 atoms): 1,368 to 2,796 s each on 16 vCPUs (AMD EPYC, Intel Xeon).", "LAK single point with a core hole, and its absorption at that density, in VASP, 8 runs (174 atoms): 1,852 to 3,229 s each on 16 vCPUs (AMD EPYC, Intel Xeon).", "LAK ground state, with core levels and field gradients, in VASP (174 atoms): 945 s on 16 vCPUs (AMD EPYC)."]}